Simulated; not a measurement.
{"series": "A molecule breaks one of a surface atom's bonds (the etchant: HF; the surface: β-Si₃N₄(0001) with 6.0 Si–H and 6.0 NH per nm²; the site: 1; the bond: to *NH (a back bond); the atom's end groups: H; the atom's bonds to the solid: 3)", "what_changes": "the proton's relay", "about": "These values are gathered from the members' own records, and the series may have further members that aren't given here. A pair of members is compared in the methods that have both. The methods disagree on it if two put it in opposite orders, each by more than any stated margin, and it's otherwise too close to tell if one is within that margin. Signs are counted likewise. A percentage is null where the mean size is within the margin. Agreement between methods doesn't show that they're right.", "quantities": [{"quantity": "the barrier from the lowest earlier minimum on the surface to the saddle, in eV", "methods_and_checks": ["Plane-wave PAW DFT on slabs in VASP 6.6.1, with no zero-point terms. A learned potential proposed the structures, r²SCAN+rVV10 converged them, and any other method is a single point on those. Where 17 saddles from the same search were set against experiments, mostly for small molecules on silicon and metals, r²SCAN+rVV10's energy from the gas was off by 0.38 eV on average (70% of their mean size), and too low in 16. Against seven measured activation energies of eliminations from silanes, halodisilanes and germanes in the gas, r²SCAN+rVV10 with zero-point terms was off by 0.18 eV on average (8%), and missed our mark on the changes between like reactions (0.28 eV off, or about 100% of their mean size). On those molecules ωB97M-V (7%) and CCSD(T) (5%) met our marks. The highest step of one atom's removal didn't predict the measured activation energies of eight whole etches of Si and SiO₂, and missed our mark. Three of those, all by halogens or their atoms, had a stage for which no path to a stable product was found, and the other five were off by 0.8 eV on average (about 80%). These checks, and any counts of repeated searches, are from calculations in our DFT code, another code. The quickest 26 of 28 steps that were searched afresh in both codes had the same sort of outcome, though in one a search found only a part of the path. Their r²SCAN+rVV10 barriers and other energies differed by a mean 0.018 eV (under 2%), and by at most 0.05 eV but for two reaction energies (0.13 and 0.28 eV), whose searches probably found different products. The other 2 weren't compared. RPBE has no dispersion term, so can put a state that dispersion binds, as it does a large adsorbed molecule, far too high. The methods' agreement is therefore also counted without it. A value “on a cluster” is a hybrid's on the slab, corrected to the named method on a cluster that is cut from it, and so isn't independent of that hybrid's."], "members": [{"member": "HF", "note": "Its own record lists a doubt. The bond may stay as a dative one, so this is an addition across it.", "r²SCAN+rVV10": 0.57, "CCSD(T) on a cluster": 0.68, "HSE06-D3(BJ)": 0.66, "rev-vdW-DF2": 0.55, "RPBE": 0.8, "ωB97M-V on a cluster": 0.57}, {"member": "H₂O", "note": "Its own record lists a doubt. The bond may stay as a dative one, so this is an addition across it.", "r²SCAN+rVV10": 1.1, "CCSD(T) on a cluster": 1.37, "HSE06-D3(BJ)": 1.23, "rev-vdW-DF2": 1.04, "RPBE": 1.38, "ωB97M-V on a cluster": 1.27}, {"member": "NH₃", "note": "Its own record lists a doubt. The bond may stay as a dative one, so this is an addition across it.", "r²SCAN+rVV10": 1.08, "CCSD(T) on a cluster": 1.21, "HSE06-D3(BJ)": 1.15, "rev-vdW-DF2": 1.11, "RPBE": 1.56, "ωB97M-V on a cluster": 1.15}, {"member": "none", "note": "Its own record lists a doubt. The bond may stay as a dative one, so this is an addition across it.", "r²SCAN+rVV10": 1.1, "CCSD(T) on a cluster": 1.27, "HSE06-D3(BJ)": 1.15, "rev-vdW-DF2": 1.02, "RPBE": 1.16, "ωB97M-V on a cluster": 1.16}], "agreement": {"margin": 0.03, "all methods but CCSD(T) on a cluster and RPBE and ωB97M-V on a cluster": {"on_each_member's_sign": {"agree": 4, "disagree": 0}, "on_each_pair's_order": {"agree": 3, "disagree": 1, "too_close_to_tell": 2}}, "all methods": {"on_each_member's_sign": {"agree": 4, "disagree": 0}, "on_each_pair's_order": {"agree": 3, "disagree": 2, "too_close_to_tell": 1}}, "HSE06-D3(BJ) against r²SCAN+rVV10": {"on_each_member's_sign": {"agree": 4, "disagree": 0}, "on_each_pair's_order": {"agree": 3, "disagree": 0, "too_close_to_tell": 3}, "mean_difference": 0.085, "mean_absolute_difference_as_percent_of_the_mean_size": 8.8, "mean_absolute_difference_in_changes_between_members_as_percent_of_their_mean_size": 16.1}, "rev-vdW-DF2 against r²SCAN+rVV10": {"on_each_member's_sign": {"agree": 4, "disagree": 0}, "on_each_pair's_order": {"agree": 3, "disagree": 0, "too_close_to_tell": 3}, "mean_difference": -0.0325, "mean_absolute_difference_as_percent_of_the_mean_size": 4.9, "mean_absolute_difference_in_changes_between_members_as_percent_of_their_mean_size": 23.0}, "CCSD(T) on a cluster against r²SCAN+rVV10": {"on_each_member's_sign": {"agree": 4, "disagree": 0}, "on_each_pair's_order": {"agree": 3, "disagree": 0, "too_close_to_tell": 3}, "mean_difference": 0.17, "mean_absolute_difference_as_percent_of_the_mean_size": 17.7, "mean_absolute_difference_in_changes_between_members_as_percent_of_their_mean_size": 32.3}, "RPBE against r²SCAN+rVV10": {"on_each_member's_sign": {"agree": 4, "disagree": 0}, "on_each_pair's_order": {"agree": 3, "disagree": 0, "too_close_to_tell": 3}, "mean_difference": 0.262, "mean_absolute_difference_as_percent_of_the_mean_size": 27.3, "mean_absolute_difference_in_changes_between_members_as_percent_of_their_mean_size": 81.4}, "ωB97M-V on a cluster against r²SCAN+rVV10": {"on_each_member's_sign": {"agree": 4, "disagree": 0}, "on_each_pair's_order": {"agree": 3, "disagree": 0, "too_close_to_tell": 3}, "mean_difference": 0.075, "mean_absolute_difference_as_percent_of_the_mean_size": 7.8, "mean_absolute_difference_in_changes_between_members_as_percent_of_their_mean_size": 32.3}}}, {"quantity": "the largest rise on the whole way from the reactants to the products, any desorption included, in eV", "methods_and_checks": ["Plane-wave PAW DFT on slabs in VASP 6.6.1, with no zero-point terms. A learned potential proposed the structures, r²SCAN+rVV10 converged them, and any other method is a single point on those. Where 17 saddles from the same search were set against experiments, mostly for small molecules on silicon and metals, r²SCAN+rVV10's energy from the gas was off by 0.38 eV on average (70% of their mean size), and too low in 16. Against seven measured activation energies of eliminations from silanes, halodisilanes and germanes in the gas, r²SCAN+rVV10 with zero-point terms was off by 0.18 eV on average (8%), and missed our mark on the changes between like reactions (0.28 eV off, or about 100% of their mean size). On those molecules ωB97M-V (7%) and CCSD(T) (5%) met our marks. The highest step of one atom's removal didn't predict the measured activation energies of eight whole etches of Si and SiO₂, and missed our mark. Three of those, all by halogens or their atoms, had a stage for which no path to a stable product was found, and the other five were off by 0.8 eV on average (about 80%). These checks, and any counts of repeated searches, are from calculations in our DFT code, another code. The quickest 26 of 28 steps that were searched afresh in both codes had the same sort of outcome, though in one a search found only a part of the path. Their r²SCAN+rVV10 barriers and other energies differed by a mean 0.018 eV (under 2%), and by at most 0.05 eV but for two reaction energies (0.13 and 0.28 eV), whose searches probably found different products. The other 2 weren't compared. RPBE has no dispersion term, so can put a state that dispersion binds, as it does a large adsorbed molecule, far too high. The methods' agreement is therefore also counted without it. A value “on a cluster” is a hybrid's on the slab, corrected to the named method on a cluster that is cut from it, and so isn't independent of that hybrid's."], "members": [{"member": "HF", "note": "Its own record lists a doubt. The bond may stay as a dative one, so this is an addition across it. It includes the relay's own desorption.", "r²SCAN+rVV10": 1.03, "CCSD(T) on a cluster": 0.91, "HSE06-D3(BJ)": 1.03, "rev-vdW-DF2": 1.02, "RPBE": 0.95, "ωB97M-V on a cluster": 0.91}, {"member": "H₂O", "note": "Its own record lists a doubt. The bond may stay as a dative one, so this is an addition across it.", "r²SCAN+rVV10": 1.1, "CCSD(T) on a cluster": 1.37, "HSE06-D3(BJ)": 1.23, "rev-vdW-DF2": 1.04, "RPBE": 1.38, "ωB97M-V on a cluster": 1.27}, {"member": "NH₃", "note": "Its own record lists a doubt. The bond may stay as a dative one, so this is an addition across it. It includes the relay's own desorption.", "r²SCAN+rVV10": 1.19, "CCSD(T) on a cluster": 1.21, "HSE06-D3(BJ)": 1.2, "rev-vdW-DF2": 1.16, "RPBE": 1.56, "ωB97M-V on a cluster": 1.15}, {"member": "none", "note": "Its own record lists a doubt. The bond may stay as a dative one, so this is an addition across it.", "r²SCAN+rVV10": 1.1, "CCSD(T) on a cluster": 1.27, "HSE06-D3(BJ)": 1.15, "rev-vdW-DF2": 1.02, "RPBE": 1.16, "ωB97M-V on a cluster": 1.16}], "agreement": {"margin": 0.03, "all methods but CCSD(T) on a cluster and RPBE and ωB97M-V on a cluster": {"on_each_member's_sign": {"agree": 4, "disagree": 0}, "on_each_pair's_order": {"agree": 2, "disagree": 0, "too_close_to_tell": 4}}, "all methods": {"on_each_member's_sign": {"agree": 4, "disagree": 0}, "on_each_pair's_order": {"agree": 1, "disagree": 2, "too_close_to_tell": 3}}, "HSE06-D3(BJ) against r²SCAN+rVV10": {"on_each_member's_sign": {"agree": 4, "disagree": 0}, "on_each_pair's_order": {"agree": 4, "disagree": 0, "too_close_to_tell": 2}, "mean_difference": 0.0475, "mean_absolute_difference_as_percent_of_the_mean_size": 4.3, "mean_absolute_difference_in_changes_between_members_as_percent_of_their_mean_size": 89.6}, "rev-vdW-DF2 against r²SCAN+rVV10": {"on_each_member's_sign": {"agree": 4, "disagree": 0}, "on_each_pair's_order": {"agree": 3, "disagree": 0, "too_close_to_tell": 3}, "mean_difference": -0.045, "mean_absolute_difference_as_percent_of_the_mean_size": 4.1, "mean_absolute_difference_in_changes_between_members_as_percent_of_their_mean_size": 50.0}, "CCSD(T) on a cluster against r²SCAN+rVV10": {"on_each_member's_sign": {"agree": 4, "disagree": 0}, "on_each_pair's_order": {"agree": 3, "disagree": 2, "too_close_to_tell": 1}, "mean_difference": 0.085, "mean_absolute_difference_as_percent_of_the_mean_size": 13.1, "mean_absolute_difference_in_changes_between_members_as_percent_of_their_mean_size": 275.0}, "RPBE against r²SCAN+rVV10": {"on_each_member's_sign": {"agree": 4, "disagree": 0}, "on_each_pair's_order": {"agree": 5, "disagree": 0, "too_close_to_tell": 1}, "mean_difference": 0.157, "mean_absolute_difference_as_percent_of_the_mean_size": 17.9, "mean_absolute_difference_in_changes_between_members_as_percent_of_their_mean_size": 327.1}, "ωB97M-V on a cluster against r²SCAN+rVV10": {"on_each_member's_sign": {"agree": 4, "disagree": 0}, "on_each_pair's_order": {"agree": 3, "disagree": 1, "too_close_to_tell": 2}, "mean_difference": 0.0175, "mean_absolute_difference_as_percent_of_the_mean_size": 8.8, "mean_absolute_difference_in_changes_between_members_as_percent_of_their_mean_size": 202.1}}}, {"quantity": "the saddle's energy from the gas, in eV", "methods_and_checks": ["Plane-wave PAW DFT on slabs in VASP 6.6.1, with no zero-point terms. A learned potential proposed the structures, r²SCAN+rVV10 converged them, and any other method is a single point on those. Where 17 saddles from the same search were set against experiments, mostly for small molecules on silicon and metals, r²SCAN+rVV10's energy from the gas was off by 0.38 eV on average (70% of their mean size), and too low in 16. Against seven measured activation energies of eliminations from silanes, halodisilanes and germanes in the gas, r²SCAN+rVV10 with zero-point terms was off by 0.18 eV on average (8%), and missed our mark on the changes between like reactions (0.28 eV off, or about 100% of their mean size). On those molecules ωB97M-V (7%) and CCSD(T) (5%) met our marks. The highest step of one atom's removal didn't predict the measured activation energies of eight whole etches of Si and SiO₂, and missed our mark. Three of those, all by halogens or their atoms, had a stage for which no path to a stable product was found, and the other five were off by 0.8 eV on average (about 80%). These checks, and any counts of repeated searches, are from calculations in our DFT code, another code. The quickest 26 of 28 steps that were searched afresh in both codes had the same sort of outcome, though in one a search found only a part of the path. Their r²SCAN+rVV10 barriers and other energies differed by a mean 0.018 eV (under 2%), and by at most 0.05 eV but for two reaction energies (0.13 and 0.28 eV), whose searches probably found different products. The other 2 weren't compared. RPBE has no dispersion term, so can put a state that dispersion binds, as it does a large adsorbed molecule, far too high. The methods' agreement is therefore also counted without it. A value “on a cluster” is a hybrid's on the slab, corrected to the named method on a cluster that is cut from it, and so isn't independent of that hybrid's."], "members": [{"member": "HF", "note": "Its own record lists a doubt. The bond may stay as a dative one, so this is an addition across it.", "r²SCAN+rVV10": -0.48, "CCSD(T) on a cluster": -0.11, "HSE06-D3(BJ)": -0.29, "rev-vdW-DF2": -0.43, "RPBE": 0.27, "ωB97M-V on a cluster": -0.29}, {"member": "H₂O", "note": "Its own record lists a doubt. The bond may stay as a dative one, so this is an addition across it.", "r²SCAN+rVV10": 0.05, "CCSD(T) on a cluster": 0.51, "HSE06-D3(BJ)": 0.27, "rev-vdW-DF2": 0.11, "RPBE": 1.06, "ωB97M-V on a cluster": 0.35}, {"member": "NH₃", "note": "Its own record lists a doubt. The bond may stay as a dative one, so this is an addition across it.", "r²SCAN+rVV10": -0.13, "CCSD(T) on a cluster": 0.22, "HSE06-D3(BJ)": 0.04, "rev-vdW-DF2": -0.02, "RPBE": 1.0, "ωB97M-V on a cluster": 0.11}, {"member": "none", "note": "Its own record lists a doubt. The bond may stay as a dative one, so this is an addition across it.", "r²SCAN+rVV10": 0.57, "CCSD(T) on a cluster": 0.83, "HSE06-D3(BJ)": 0.69, "rev-vdW-DF2": 0.55, "RPBE": 1.03, "ωB97M-V on a cluster": 0.7}], "agreement": {"margin": 0.03, "all methods but CCSD(T) on a cluster and RPBE and ωB97M-V on a cluster": {"on_each_member's_sign": {"agree": 3, "disagree": 1}, "on_each_pair's_order": {"agree": 6, "disagree": 0}}, "all methods": {"on_each_member's_sign": {"agree": 2, "disagree": 2}, "on_each_pair's_order": {"agree": 4, "disagree": 0, "too_close_to_tell": 2}}, "HSE06-D3(BJ) against r²SCAN+rVV10": {"on_each_member's_sign": {"agree": 3, "disagree": 1}, "on_each_pair's_order": {"agree": 6, "disagree": 0}, "mean_difference": 0.175, "mean_absolute_difference_as_percent_of_the_mean_size": 56.9, "mean_absolute_difference_in_changes_between_members_as_percent_of_their_mean_size": 9.6}, "rev-vdW-DF2 against r²SCAN+rVV10": {"on_each_member's_sign": {"agree": 3, "disagree": 0, "too_close_to_tell": 1}, "on_each_pair's_order": {"agree": 6, "disagree": 0}, "mean_difference": 0.05, "mean_absolute_difference_as_percent_of_the_mean_size": 19.5, "mean_absolute_difference_in_changes_between_members_as_percent_of_their_mean_size": 12.0}, "CCSD(T) on a cluster against r²SCAN+rVV10": {"on_each_member's_sign": {"agree": 3, "disagree": 1}, "on_each_pair's_order": {"agree": 6, "disagree": 0}, "mean_difference": 0.36, "mean_absolute_difference_as_percent_of_the_mean_size": 117.1, "mean_absolute_difference_in_changes_between_members_as_percent_of_their_mean_size": 18.6}, "RPBE against r²SCAN+rVV10": {"on_each_member's_sign": {"agree": 2, "disagree": 2}, "on_each_pair's_order": {"agree": 4, "disagree": 0, "too_close_to_tell": 2}, "mean_difference": 0.838, "mean_absolute_difference_as_percent_of_the_mean_size": 272.4, "mean_absolute_difference_in_changes_between_members_as_percent_of_their_mean_size": 68.2}, "ωB97M-V on a cluster against r²SCAN+rVV10": {"on_each_member's_sign": {"agree": 3, "disagree": 1}, "on_each_pair's_order": {"agree": 6, "disagree": 0}, "mean_difference": 0.215, "mean_absolute_difference_as_percent_of_the_mean_size": 69.9, "mean_absolute_difference_in_changes_between_members_as_percent_of_their_mean_size": 16.8}}}, {"quantity": "the adsorption energy, in eV", "methods_and_checks": ["Plane-wave PAW DFT on slabs in VASP 6.6.1, with no zero-point terms. A learned potential proposed the structures, r²SCAN+rVV10 converged them, and any other method is a single point on those. Where 17 saddles from the same search were set against experiments, mostly for small molecules on silicon and metals, r²SCAN+rVV10's energy from the gas was off by 0.38 eV on average (70% of their mean size), and too low in 16. Against seven measured activation energies of eliminations from silanes, halodisilanes and germanes in the gas, r²SCAN+rVV10 with zero-point terms was off by 0.18 eV on average (8%), and missed our mark on the changes between like reactions (0.28 eV off, or about 100% of their mean size). On those molecules ωB97M-V (7%) and CCSD(T) (5%) met our marks. The highest step of one atom's removal didn't predict the measured activation energies of eight whole etches of Si and SiO₂, and missed our mark. Three of those, all by halogens or their atoms, had a stage for which no path to a stable product was found, and the other five were off by 0.8 eV on average (about 80%). These checks, and any counts of repeated searches, are from calculations in our DFT code, another code. The quickest 26 of 28 steps that were searched afresh in both codes had the same sort of outcome, though in one a search found only a part of the path. Their r²SCAN+rVV10 barriers and other energies differed by a mean 0.018 eV (under 2%), and by at most 0.05 eV but for two reaction energies (0.13 and 0.28 eV), whose searches probably found different products. The other 2 weren't compared. RPBE has no dispersion term, so can put a state that dispersion binds, as it does a large adsorbed molecule, far too high. The methods' agreement is therefore also counted without it. A value “on a cluster” is a hybrid's on the slab, corrected to the named method on a cluster that is cut from it, and so isn't independent of that hybrid's."], "members": [{"member": "HF", "note": "Its own record lists a doubt. The bond may stay as a dative one, so this is an addition across it.", "r²SCAN+rVV10": -1.05, "CCSD(T) on a cluster": -0.8, "HSE06-D3(BJ)": -0.95, "rev-vdW-DF2": -0.98, "RPBE": -0.53, "ωB97M-V on a cluster": -0.86}, {"member": "H₂O", "note": "Its own record lists a doubt. The bond may stay as a dative one, so this is an addition across it.", "r²SCAN+rVV10": -1.05, "CCSD(T) on a cluster": -0.86, "HSE06-D3(BJ)": -0.96, "rev-vdW-DF2": -0.93, "RPBE": -0.32, "ωB97M-V on a cluster": -0.92}, {"member": "NH₃", "note": "Its own record lists a doubt. The bond may stay as a dative one, so this is an addition across it.", "r²SCAN+rVV10": -1.21, "CCSD(T) on a cluster": -0.99, "HSE06-D3(BJ)": -1.11, "rev-vdW-DF2": -1.13, "RPBE": -0.56, "ωB97M-V on a cluster": -1.04}, {"member": "none", "note": "Its own record lists a doubt. The bond may stay as a dative one, so this is an addition across it.", "r²SCAN+rVV10": -0.52, "CCSD(T) on a cluster": -0.44, "HSE06-D3(BJ)": -0.46, "rev-vdW-DF2": -0.48, "RPBE": -0.13, "ωB97M-V on a cluster": -0.46}], "agreement": {"margin": 0.03, "all methods but CCSD(T) on a cluster and RPBE and ωB97M-V on a cluster": {"on_each_member's_sign": {"agree": 4, "disagree": 0}, "on_each_pair's_order": {"agree": 5, "disagree": 0, "too_close_to_tell": 1}}, "all methods": {"on_each_member's_sign": {"agree": 4, "disagree": 0}, "on_each_pair's_order": {"agree": 4, "disagree": 1, "too_close_to_tell": 1}}, "HSE06-D3(BJ) against r²SCAN+rVV10": {"on_each_member's_sign": {"agree": 4, "disagree": 0}, "on_each_pair's_order": {"agree": 5, "disagree": 0, "too_close_to_tell": 1}, "mean_difference": 0.0875, "mean_absolute_difference_as_percent_of_the_mean_size": 9.1, "mean_absolute_difference_in_changes_between_members_as_percent_of_their_mean_size": 6.3}, "rev-vdW-DF2 against r²SCAN+rVV10": {"on_each_member's_sign": {"agree": 4, "disagree": 0}, "on_each_pair's_order": {"agree": 5, "disagree": 0, "too_close_to_tell": 1}, "mean_difference": 0.0775, "mean_absolute_difference_as_percent_of_the_mean_size": 8.1, "mean_absolute_difference_in_changes_between_members_as_percent_of_their_mean_size": 12.1}, "CCSD(T) on a cluster against r²SCAN+rVV10": {"on_each_member's_sign": {"agree": 4, "disagree": 0}, "on_each_pair's_order": {"agree": 5, "disagree": 0, "too_close_to_tell": 1}, "mean_difference": 0.185, "mean_absolute_difference_as_percent_of_the_mean_size": 19.3, "mean_absolute_difference_in_changes_between_members_as_percent_of_their_mean_size": 26.1}, "RPBE against r²SCAN+rVV10": {"on_each_member's_sign": {"agree": 4, "disagree": 0}, "on_each_pair's_order": {"agree": 4, "disagree": 0, "too_close_to_tell": 2}, "mean_difference": 0.573, "mean_absolute_difference_as_percent_of_the_mean_size": 59.8, "mean_absolute_difference_in_changes_between_members_as_percent_of_their_mean_size": 55.6}, "ωB97M-V on a cluster against r²SCAN+rVV10": {"on_each_member's_sign": {"agree": 4, "disagree": 0}, "on_each_pair's_order": {"agree": 5, "disagree": 0, "too_close_to_tell": 1}, "mean_difference": 0.138, "mean_absolute_difference_as_percent_of_the_mean_size": 14.4, "mean_absolute_difference_in_changes_between_members_as_percent_of_their_mean_size": 20.8}}}, {"quantity": "the reaction energy, in eV", "methods_and_checks": ["Plane-wave PAW DFT on slabs in VASP 6.6.1, with no zero-point terms. A learned potential proposed the structures, r²SCAN+rVV10 converged them, and any other method is a single point on those. Where 17 saddles from the same search were set against experiments, mostly for small molecules on silicon and metals, r²SCAN+rVV10's energy from the gas was off by 0.38 eV on average (70% of their mean size), and too low in 16. Against seven measured activation energies of eliminations from silanes, halodisilanes and germanes in the gas, r²SCAN+rVV10 with zero-point terms was off by 0.18 eV on average (8%), and missed our mark on the changes between like reactions (0.28 eV off, or about 100% of their mean size). On those molecules ωB97M-V (7%) and CCSD(T) (5%) met our marks. The highest step of one atom's removal didn't predict the measured activation energies of eight whole etches of Si and SiO₂, and missed our mark. Three of those, all by halogens or their atoms, had a stage for which no path to a stable product was found, and the other five were off by 0.8 eV on average (about 80%). These checks, and any counts of repeated searches, are from calculations in our DFT code, another code. The quickest 26 of 28 steps that were searched afresh in both codes had the same sort of outcome, though in one a search found only a part of the path. Their r²SCAN+rVV10 barriers and other energies differed by a mean 0.018 eV (under 2%), and by at most 0.05 eV but for two reaction energies (0.13 and 0.28 eV), whose searches probably found different products. The other 2 weren't compared. RPBE has no dispersion term, so can put a state that dispersion binds, as it does a large adsorbed molecule, far too high. The methods' agreement is therefore also counted without it. A value “on a cluster” is a hybrid's on the slab, corrected to the named method on a cluster that is cut from it, and so isn't independent of that hybrid's. A relay comes back unchanged, so it can't change this energy. Any differences here only show which forms of the surface and the product each case's search found."], "members": [{"member": "HF", "note": "Its own record lists a doubt. The bond may stay as a dative one, so this is an addition across it.", "r²SCAN+rVV10": -0.01, "CCSD(T) on a cluster": 0.11, "HSE06-D3(BJ)": 0.08, "rev-vdW-DF2": 0.04, "RPBE": 0.42, "ωB97M-V on a cluster": 0.05}, {"member": "H₂O", "note": "Its own record lists a doubt. The bond may stay as a dative one, so this is an addition across it.", "r²SCAN+rVV10": -0.01, "CCSD(T) on a cluster": 0.11, "HSE06-D3(BJ)": 0.08, "rev-vdW-DF2": 0.04, "RPBE": 0.42, "ωB97M-V on a cluster": 0.05}, {"member": "NH₃", "note": "Its own record lists a doubt. The bond may stay as a dative one, so this is an addition across it.", "r²SCAN+rVV10": -0.01, "CCSD(T) on a cluster": 0.12, "HSE06-D3(BJ)": 0.09, "rev-vdW-DF2": 0.04, "RPBE": 0.42, "ωB97M-V on a cluster": 0.05}, {"member": "none", "note": "Its own record lists a doubt. The bond may stay as a dative one, so this is an addition across it.", "r²SCAN+rVV10": -0.01, "CCSD(T) on a cluster": 0.11, "HSE06-D3(BJ)": 0.08, "rev-vdW-DF2": 0.04, "RPBE": 0.42, "ωB97M-V on a cluster": 0.05}], "agreement": {"margin": 0.03, "all methods but CCSD(T) on a cluster and RPBE and ωB97M-V on a cluster": {"on_each_member's_sign": {"agree": 0, "disagree": 0, "too_close_to_tell": 4}, "on_each_pair's_order": {"agree": 0, "disagree": 0, "too_close_to_tell": 6}}, "all methods": {"on_each_member's_sign": {"agree": 0, "disagree": 0, "too_close_to_tell": 4}, "on_each_pair's_order": {"agree": 0, "disagree": 0, "too_close_to_tell": 6}}, "HSE06-D3(BJ) against r²SCAN+rVV10": {"on_each_member's_sign": {"agree": 0, "disagree": 0, "too_close_to_tell": 4}, "on_each_pair's_order": {"agree": 0, "disagree": 0, "too_close_to_tell": 6}, "mean_difference": 0.0925, "mean_absolute_difference_as_percent_of_the_mean_size": null, "mean_absolute_difference_in_changes_between_members_as_percent_of_their_mean_size": null}, "rev-vdW-DF2 against r²SCAN+rVV10": {"on_each_member's_sign": {"agree": 0, "disagree": 0, "too_close_to_tell": 4}, "on_each_pair's_order": {"agree": 0, "disagree": 0, "too_close_to_tell": 6}, "mean_difference": 0.05, "mean_absolute_difference_as_percent_of_the_mean_size": null, "mean_absolute_difference_in_changes_between_members_as_percent_of_their_mean_size": null}, "CCSD(T) on a cluster against r²SCAN+rVV10": {"on_each_member's_sign": {"agree": 0, "disagree": 0, "too_close_to_tell": 4}, "on_each_pair's_order": {"agree": 0, "disagree": 0, "too_close_to_tell": 6}, "mean_difference": 0.122, "mean_absolute_difference_as_percent_of_the_mean_size": null, "mean_absolute_difference_in_changes_between_members_as_percent_of_their_mean_size": null}, "RPBE against r²SCAN+rVV10": {"on_each_member's_sign": {"agree": 0, "disagree": 0, "too_close_to_tell": 4}, "on_each_pair's_order": {"agree": 0, "disagree": 0, "too_close_to_tell": 6}, "mean_difference": 0.43, "mean_absolute_difference_as_percent_of_the_mean_size": null, "mean_absolute_difference_in_changes_between_members_as_percent_of_their_mean_size": null}, "ωB97M-V on a cluster against r²SCAN+rVV10": {"on_each_member's_sign": {"agree": 0, "disagree": 0, "too_close_to_tell": 4}, "on_each_pair's_order": {"agree": 0, "disagree": 0, "too_close_to_tell": 6}, "mean_difference": 0.06, "mean_absolute_difference_as_percent_of_the_mean_size": null, "mean_absolute_difference_in_changes_between_members_as_percent_of_their_mean_size": null}}}]}